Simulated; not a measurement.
{"material": "amorphous Ge₃₃Se₃₆Te₃₁", "family": "selector and phase-change alloys", "design": {"base": "Ge", "second": "Te", "second_percent": 31, "third": "Se", "third_percent": 36, "fourth": null, "fourth_percent": 0}, "nominal_atomic_percent": {"Ge": 33.0, "Se": 36.0, "Te": 31.0}, "method": "One cell of this glass, which learned potentials quenched from the melt and DFT then relaxed. One cell's values scatter about the glass's. The melts were cooled under a load, which was chosen to bring six trial glasses near their measured densities. So fast a quench leaves more disorder than a real glass has, and the composition may really crystallise or unmix. VASP then calculated the cells in r²SCAN+rVV10 at one k-point, without spin. A cell counts as relaxed if no force is over 0.15 eV/Å. A learned potential proposes how the ions follow a strain or a field, and directions in which it slides are pinned. That can leave one cell's modulus a fifth too high. The moduli are Voigt's averages, an upper bound. Neighbours are counted within 0.4 Å of the sum of their covalent radii but not across four-membered rings, and their means are over the atoms. The mean bond length averages each kind of bond's median. The formation energy is from the elements' crystals and molecules, whose runs had their own cutoff and k-meshes, with no correction. The electrons' responses are plain r²SCAN's. The spectrum is of independent electrons on a finer mesh, with the empty bands raised by HSE06's shift. Tauc's line is fitted where α is 100,000 to 400,000 per cm. The index is at 1550 nm, from that spectrum alone. The index leaves out the defects' absorption, below the Tauc gap or under 0.25 eV in r²SCAN. A nearly gapless cell's index can be a fifth from the others'.", "check_against_measurements": {"summary": "Against measurements on chalcogenide films and glasses, this method's mean error, and its root-mean-square error in a change, were: density 3% low and 4% (32 cases, and 1 with no value); Young's modulus 14% low and 20% (32 cases); index 7% high and 11% (18 cases); dielectric constant κ 4% high and 24% (8 cases, and 2 with no value); Tauc gap 22% low and 29% (27 cases). Over amorphous materials of all sorts, they were 1% high and 2% for 50 bond lengths, and 1% high and 13% for 53 coordination numbers. Between like materials the Tauc gap did no better than predicting no change. There were too few cases to judge dielectric constant κ. No formation energy or thermal conductivity was compared.", "properties": {"density": {"bar": "met", "least_change_taken_as_resolved": "10%"}, "Young's modulus": {"bar": "missed, with an error in a change of 20%, against a bar of 13% and 44% for predicting no change", "least_change_taken_as_resolved": "22%"}, "refractive index": {"bar": "missed, with an error in a change of 11%, against a bar of 3.5% and 22% for predicting no change", "least_change_taken_as_resolved": "13%"}, "mean bond length": {"bar": "missed, with an error in a change of 2.7% among films, against a bar of 2% and 22% for predicting no change", "least_change_taken_as_resolved": "4%"}, "mean coordination number": {"bar": "missed, with an error in a change of 13% (15% among films), against a bar of 10% and 69% for predicting no change", "least_change_taken_as_resolved": "17%"}}, "failed": {"Tauc gap, between like materials": "an error in a change of 29%, against a bar of 9% and 24% for predicting no change"}}, "atoms_in_the_cell": {"Ge": 33, "Se": 36, "Te": 31}, "density_g_per_cm3": 4.745, "youngs_modulus_gpa": 16.684, "mean_coordination": 2.68, "mean_bond_length_angstrom": 2.5, "formation_energy_ev_per_atom": -0.078, "refractive_index": 3.106, "tauc_gap_ev": 0.924, "bulk_modulus_gpa": 13.246, "shear_modulus_gpa": 6.466, "hse06_gap_between_levels_at_gamma_ev": 1.203, "failures": ["It gave no response to a field. The electrons didn't reach self-consistency."], "structure_from_the_learned_potential": {"cubic_cell_side_angstrom": 14.568, "positions_angstrom": {"Ge": [[8.116, 11.922, 9.79], [6.198, 4.57, 7.629], [10.43, 10.48, 4.338], [4.4, 2.062, 9.188], [1.268, 6.437, 12.903], [4.995, 0.605, 12.867], [2.949, 7.501, 1.035], [1.545, 2.88, 10.886], [12.335, 10.719, 1.527], [9.997, 1.101, 13.643], [9.73, 2.344, 4.943], [13.611, 12.172, 13.283], [10.339, 13.51, 12.427], [2.104, 6.883, 4.346], [3.975, 7.614, 7.569], [11.061, 12.878, 1.301], [8.557, 8.486, 10.395], [7.391, 13.691, 0.078], [4.856, 13.616, 2.179], [0.549, 9.095, 8.049], [9.449, 7.94, 13.387], [12.625, 3.485, 12.023], [13.808, 6.204, 10.115], [2.825, 12.957, 13.711], [1.123, 0.311, 10.979], [9.439, 4.755, 5.568], [13.42, 0.847, 5.262], [8.214, 10.246, 7.205], [9.357, 6.055, 2.03], [13.826, 9.447, 4.636], [11.741, 2.79, 8.03], [9.229, 4.253, 13.835], [3.694, 10.898, 7.246]], "Se": [[14.26, 10.975, 2.914], [9.95, 11.432, 8.349], [7.127, 10.242, 11.137], [0.228, 7.922, 11.37], [9.701, 11.884, 14.0], [10.495, 6.336, 4.136], [4.946, 12.633, 12.799], [9.41, 0.413, 1.255], [8.335, 8.045, 8.074], [10.917, 6.685, 0.25], [1.169, 10.036, 5.948], [11.568, 2.937, 14.126], [0.769, 4.566, 9.324], [2.436, 0.704, 13.241], [4.4, 3.129, 7.063], [6.746, 12.223, 1.965], [7.129, 5.431, 5.608], [5.293, 6.326, 9.002], [7.712, 1.69, 3.928], [2.755, 12.613, 1.5], [8.21, 9.852, 4.88], [2.851, 9.174, 9.067], [12.353, 12.913, 11.359], [13.043, 9.96, 13.96], [5.489, 0.933, 0.828], [3.888, 3.419, 11.108], [8.569, 13.93, 10.906], [1.246, 11.735, 12.409], [8.801, 3.799, 1.701], [11.892, 9.69, 6.045], [11.809, 5.572, 11.293], [8.149, 2.205, 12.763], [10.936, 9.089, 2.494], [6.591, 1.279, 9.416], [2.32, 6.252, 6.611], [5.033, 9.115, 6.122]], "Te": [[4.465, 14.304, 4.735], [12.172, 1.602, 10.329], [13.248, 7.166, 7.816], [7.124, 14.213, 5.425], [3.876, 6.437, 12.326], [10.576, 13.058, 3.993], [12.769, 13.053, 6.187], [3.543, 8.681, 3.225], [0.419, 7.14, 0.673], [7.898, 9.452, 0.279], [3.859, 5.027, 0.805], [0.279, 3.63, 3.041], [10.605, 5.203, 7.902], [3.984, 8.857, 13.675], [13.306, 14.049, 0.488], [0.118, 13.116, 8.334], [9.967, 1.087, 7.177], [14.074, 6.929, 3.969], [0.958, 14.312, 4.234], [7.883, 6.445, 11.877], [3.106, 14.438, 9.16], [6.306, 12.024, 7.852], [2.964, 4.524, 3.42], [13.736, 10.803, 9.416], [1.447, 1.368, 2.043], [14.106, 2.678, 6.93], [10.828, 9.103, 11.492], [0.514, 3.86, 13.134], [7.719, 3.534, 9.516], [7.081, 7.266, 1.678], [11.889, 1.915, 3.391]]}}, "structure_relaxed_by_dft": {"cubic_cell_side_angstrom": 14.763, "positions_angstrom": {"Ge": [[8.2, 11.945, 10.144], [6.201, 4.708, 7.626], [10.644, 10.651, 4.449], [4.533, 2.204, 9.406], [1.514, 6.644, 13.138], [5.011, 0.505, 13.019], [3.244, 7.811, 1.172], [1.833, 3.22, 11.29], [12.468, 10.907, 1.589], [10.049, 1.018, 13.901], [9.576, 2.441, 4.886], [13.629, 12.429, 13.392], [10.323, 13.623, 12.682], [2.151, 7.221, 4.491], [4.048, 7.794, 7.769], [11.181, 13.048, 1.335], [8.848, 8.427, 10.542], [7.435, 13.654, 0.029], [4.769, 13.493, 2.009], [0.563, 9.304, 8.251], [9.921, 7.801, 13.478], [12.967, 2.783, 11.713], [14.237, 6.092, 10.271], [2.66, 13.172, 13.795], [1.143, 0.766, 11.205], [9.363, 4.849, 5.541], [13.398, 0.976, 5.447], [8.423, 10.446, 7.444], [9.693, 6.029, 1.98], [14.019, 9.671, 4.807], [11.466, 2.702, 8.069], [9.46, 4.124, 13.998], [3.863, 11.151, 7.636]], "Se": [[14.349, 11.215, 3.059], [10.09, 11.621, 8.697], [7.353, 10.129, 11.387], [0.122, 7.895, 11.677], [9.797, 11.936, 14.27], [10.582, 6.4, 4.183], [4.727, 12.743, 12.804], [9.481, 0.224, 1.324], [8.513, 8.199, 8.175], [11.331, 6.602, 0.267], [1.15, 10.279, 6.133], [11.692, 2.785, 14.04], [1.273, 4.755, 9.517], [2.46, 0.784, 13.462], [4.358, 3.265, 7.26], [6.532, 11.965, 1.628], [7.065, 5.626, 5.584], [5.406, 6.446, 9.118], [7.563, 1.769, 3.805], [2.577, 12.714, 1.378], [8.378, 10.262, 5.079], [2.851, 9.28, 9.302], [12.336, 13.23, 11.498], [13.181, 10.211, 14.195], [5.497, 0.683, 0.841], [4.242, 3.538, 11.363], [8.371, 13.965, 11.323], [1.043, 12.082, 12.433], [9.18, 3.751, 1.734], [12.046, 9.791, 6.169], [12.253, 5.062, 10.983], [8.151, 2.166, 13.143], [11.07, 9.258, 2.559], [6.716, 1.353, 9.411], [2.5, 6.392, 6.68], [5.095, 9.38, 6.398]], "Te": [[4.598, 14.048, 4.595], [10.852, 1.792, 10.378], [13.64, 7.266, 8.042], [7.331, 14.129, 4.711], [4.118, 6.86, 12.592], [10.881, 13.219, 4.025], [13.038, 13.282, 6.379], [3.765, 8.926, 3.432], [0.747, 7.61, 0.646], [8.261, 9.283, 0.075], [4.134, 5.32, 1.005], [0.317, 3.892, 2.909], [10.636, 5.236, 7.816], [4.317, 9.188, 14.02], [13.389, 14.255, 0.453], [14.703, 13.396, 8.689], [9.838, 0.984, 6.971], [14.33, 7.193, 4.088], [0.666, 14.664, 4.274], [8.458, 6.212, 11.968], [2.998, 0.149, 9.332], [6.519, 12.226, 8.11], [2.927, 4.809, 3.449], [13.861, 10.961, 9.614], [1.347, 1.526, 2.08], [13.996, 2.61, 7.39], [11.154, 9.093, 11.56], [0.844, 4.182, 13.496], [7.949, 3.59, 9.24], [7.398, 7.065, 1.378], [11.856, 2.08, 3.571]]}}, "run_times": ["melt and quench on a learned NEP in LAMMPS, and an anneal on PET-MAD-S 1.6, 6 runs (100 atoms): 972 to 1,108 s each on 4 vCPUs (AMD EPYC, Intel Xeon).", "r²SCAN+rVV10 relaxation in VASP, 6 runs (100 atoms): 653 to 1,612 s each on 16 vCPUs (AMD EPYC, Intel Xeon).", "r²SCAN response to a field in VASP, with no result: 7,914 s on 16 vCPUs (AMD EPYC).", "r²SCAN+rVV10 elastic constants in VASP, 6 runs (100 atoms): 889 to 1,703 s each on 16 vCPUs (AMD EPYC).", "HSE06 levels in VASP, 4 runs (100 atoms): 177 to 363 s each on 16 vCPUs (AMD EPYC, Intel Xeon).", "r²SCAN optical spectrum in VASP, 4 runs (100 atoms): 346 to 1,054 s each on 16 vCPUs (AMD EPYC, Intel Xeon).", "r²SCAN response to a field in VASP, 3 runs (100 atoms): 2,508 to 4,986 s each on 16 vCPUs (AMD EPYC).", "r²SCAN+rVV10 force constants in VASP, 3 runs (100 atoms): 686 to 1,226 s each on 16 vCPUs (AMD EPYC, Intel Xeon)."]}